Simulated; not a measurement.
{"formula": "Ti3Zn2In", "space_group": "P4/mmm", "property": "magnetic ordering temperature, exchange couplings and magnons", "method": {"name": "r²SCAN linear response, with a classical Monte Carlo", "program": "The DFT code and UppASD 6.0.2"}, "notes": ["The spins are turned slightly, with all the electrons free to relax, and the energy is mapped on E = −Σ J e·e over pairs of unit vectors, so a positive J favours parallel spins.", "The Curie–Weiss temperature is much rougher than an ordering temperature, and can have the wrong sign where couplings compete.", "A coupling's neighbours are the number of such pairs that an atom of its first site has, on average.", "An element's sites are numbered as they come in the structure.", "The remaining notes are on the crystal's structure and ground state.", "r²SCAN can give a metal moments that are too large, or that the real one lacks, and can choose the wrong order."], "caution": "Some of these results are doubtful; see the notes after them.", "structure": {"cell": {"a": 2.878, "c": 12.069}, "sites": [["Ti", "1a", 0, 0, 0], ["Ti", "2g", 0, 0, 0.3119], ["Zn", "2h", 0.5, 0.5, 0.1576], ["In", "1d", 0.5, 0.5, 0.5]], "relaxed_in": "r²SCAN", "starting_structure": "a calculated one from the Alexandria database"}, "values": {"neel_temperature_K": 186, "mean_field_temperature_K": 349, "curie_weiss_temperature_K": 187, "model_keeps_the_order": true, "magnon_bandwidth_meV": 423, "fastest_magnon_speed_km_per_s": 13, "mean_spins_with_what_they_induce_μB": {"Ti1": 1.01, "Ti2": 0.98}, "chief_couplings": [{"pair": "Ti1–Ti1", "distance_Å": 2.88, "neighbours": 4, "spins": "parallel", "J_meV": 25.3}, {"pair": "Ti1–Ti1", "distance_Å": 4.07, "neighbours": 4, "spins": "parallel", "J_meV": -7.7}, {"pair": "Ti1–Ti1", "distance_Å": 5.76, "neighbours": 4, "spins": "parallel", "J_meV": 4.3}, {"pair": "Ti2–Ti2", "distance_Å": 2.88, "neighbours": 4, "spins": "parallel", "J_meV": 23.1}, {"pair": "Ti2–Ti2", "distance_Å": 4.07, "neighbours": 4, "spins": "parallel", "J_meV": -5.6}, {"pair": "Ti2–Ti2", "distance_Å": 5.38, "neighbours": 4, "spins": "opposed", "J_meV": 2.4}, {"pair": "Ti1–Ti2", "distance_Å": 3.76, "neighbours": 2, "spins": "opposed", "J_meV": -1.2}, {"pair": "Ti1–Ti2", "distance_Å": 4.74, "neighbours": 8, "spins": "opposed", "J_meV": -3.6}]}, "ground_state": {"method": "r²SCAN", "program": "dft", "energy_above_hull_meV_per_atom": 16, "magnetic_order": "antiferromagnetic", "kind_of_order_is_decided_in_this_method": false}, "notes_on_the_results": {"notes": ["In this calculation it is a metal.", "All of one atom's couplings add up to: Ti1 +102, Ti2 +77.7 meV. In such a sum each counts as positive where it favours this order. The model fades them out between 12 and 24 Å, and each sum is of the faded ones, though the chief couplings are given whole. In the model, parallel spins lie 19 meV per spin above this order, with the structure held.", "In the model this order is stable against every small turn, so no spiral, canting or other order lies lower.", "Moments this small change their size as they turn, which the model leaves out, so the temperatures may be wrong by a factor of two or more. Couplings that oppose this order cancel 43% of those that favour it. The Monte Carlo's figure is sensitive to errors in that share.", "The magnons are from linear spin-wave theory without anisotropy. The long waves' speed in the slowest direction couldn't be settled. The higher magnons would be broadened by the electrons' spin flips. The model holds these small moments at a fixed size, so its magnons may be far off.", "The response is on a k-mesh of 450 points, with a smearing of 0.1 eV.", "A metal's distant couplings converge slowly. In our test on 142 metals of up to 16 atoms, by the force theorem, a k-mesh 1.5 times as fine, with the couplings faded out by 36 Å, changed the mean-field temperature by a median 1%. It changed those stiffnesses and magnon speeds that we would give as values by a median 3%, and one in ten by over 14%, and it reversed the order's stability against small turns in 9 of the metals.", "The remaining notes are on the crystal's structure and ground state.", "The magnetic order is undecided, since the lowest states are too close to rank with confidence."]}, "run_times": {"this_property": ["r²SCAN single point (12 atoms, 98 k-points, spin-polarised, light settings): 10 s on 4 vCPUs (AMD EPYC).", "r²SCAN single point with exchange couplings (12 atoms, 450 k-points, spin-polarised): 16 min on 16 vCPUs (Intel Xeon).", "UppASD, classical Heisenberg Monte Carlo temperature scan with the model's ground state and spin waves (6 spins and 5,154 couplings per cell, supercells of some thousands of spins): 14 min on 4 vCPUs (AMD EPYC).", "Together these used 5.3 vCPU-hours."]}}